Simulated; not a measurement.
{"formula": "CuAlI2Br2", "space_group": "C2", "property": "band gap", "method": {"name": "HSE06, without phonons or spin–orbit coupling, but for the values that name the coupling", "program": "dft", "known_error": "In our tests on 80 compounds of Cu or Ag, HSE06 missed the measured gap by 0.35 eV on average, and was usually too narrow."}, "notes": ["The change that spin–orbit coupling makes to the gap is from HSE06 made self-consistent with it.", "The remaining notes are on the crystal's structure and ground state.", "r²SCAN binds monovalent Cu in halides too weakly against divalent Cu and the metal, by 0.3 to 0.5 eV for each Cu atom in our tests against measurement. So it makes the real CuCl, CuBr and CuI unstable, and halides with less Cu too stable."], "structure": {"cell": {"a": 8.451, "b": 10.885, "c": 5.879, "beta": 134.63}, "sites": [["Cu", "2a", 0, 0, 0], ["Al", "2b", 0, 0.2431, 0.5], ["I", "4c", 0.2438, 0.3752, 1.0025], ["Br", "4c", 0.2278, 0.1256, 0.4949]], "relaxed_in": "r²SCAN+rVV10", "starting_structure": "a calculated one from the Open Quantum Materials Database"}, "values": {"band_gap_eV": 3.96, "gap_type": "direct", "valence_top_at": "Γ", "conduction_bottom_at": "Γ", "least_direct_gap_eV": 3.96, "band_gap_with_spin_orbit_eV": 3.81, "gap_type_with_spin_orbit": "indirect, but nearly direct", "least_direct_gap_with_spin_orbit_eV": 3.83}, "ground_state": {"method": "r²SCAN+rVV10", "program": "dft", "energy_above_hull_meV_per_atom": 26, "band_gap_eV": 2.96, "band_gap_with_spin_orbit_eV": 2.9, "magnetic_order": "none"}, "run_times": {"this_property": ["HSE06 single point with band energies (6 atoms, 60 k-points, bands at 4 k-points): 11 s on 16 vCPUs (AMD EPYC).", "HSE06 single point (6 atoms, 16 k-points): 7 s on 16 vCPUs (Intel Xeon).", "HSE06+SOC single point (6 atoms, 16 k-points): 33 s on 16 vCPUs (Intel Xeon).", "Together these used 14 vCPU-minutes."]}}